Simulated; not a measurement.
{"formula": "ScSAt", "space_group": "Pmmn", "property": "relaxed structure and formation energy", "method": {"name": "r²SCAN+rVV10", "program": "our DFT code", "known_error": "On layered crystals in our tests, it missed measured formation enthalpies by 0.08 eV per atom and volumes by 1.9% on average."}, "notes": ["A learned potential took the relaxation's first steps, and DFT finished it. No distortion of lower symmetry was looked for, except any that an order of spins or orbitals brings, so the crystal may be unstable against one.", "The values with spin–orbit coupling rest on a further run, with no atom moved. All the others leave it out. In our tests on six compounds, our DFT code and VASP differed by 0.01 eV per atom on average in the coupling's effect on the formation energy.", "The hull is built from a list of measured and predicted phases of these elements, in the same method. Most of those were relaxed by a learned potential and then loosely by DFT, which in a few left the potential's cell as it was.", "Our list of phases has no other structure of this formula, so none was compared.", "Nearly all the compounds of At from which the hull is built are copies of like elements' compounds, so a missing competing phase is likelier than usual.", "Spin–orbit coupling, left out unless a result names it, is strong in At. In our r²SCAN tests it raised four astatides' formation energies by 0.2 eV per At atom, lowered KAtF₄'s by as much, and narrowed the astatides' gaps by up to 0.9 eV.", "Astatine has no stable isotope, so this crystal is radioactive.", "The gap in r²SCAN+rVV10 is typically 20 to 30% too narrow, by our tests.", "With spin–orbit coupling a gap in r²SCAN+rVV10 is usually too narrow, so it needn't be nearer the real one than the gap without."], "structure": {"origin_choice": 2, "cell": {"a": 3.958, "b": 5.063, "c": 9.21}, "sites": [["Sc", "2a", 0.25, 0.25, 0.1072], ["S", "2b", 0.25, 0.75, 0.073], ["At", "2b", 0.25, 0.75, 0.6519]], "relaxed_in": "r²SCAN+rVV10", "before_relaxation": {"source": "a guess, made by putting other elements into another crystal's structure, with its cell estimated from like compounds, by learned potentials and a fit to DFT's volumes", "space_group": "Pmmn", "origin_choice": 2, "cell": {"a": 3.941, "b": 5.082, "c": 9.82}, "sites": [["Sc", "2a", 0.25, 0.25, 0.1028], ["S", "2b", 0.25, 0.75, 0.069], ["At", "2b", 0.25, 0.75, 0.6643]]}}, "values": {"formation_energy_eV_per_atom": -1.756, "energy_above_hull_meV_per_atom": 0, "band_gap_eV": 1.54, "gap_is_direct": false, "least_direct_gap_eV": 1.57, "density_g_per_cm3": 5.16, "volume_Å3_per_atom": 30.77, "magnetic_order": "none", "formation_energy_with_spin_orbit_eV_per_atom": -1.694, "band_gap_with_spin_orbit_eV": 1.07, "least_direct_gap_with_spin_orbit_eV": 1.1, "dimensions_of_bonding": 2, "is_polar": false, "nearest_neighbours_Å": {"Sc–S": 2.55, "Sc–At": 2.97}, "neighbours": {"Sc": "4 S (2 at 2.55 and 2 at 2.58 Å) and 2 At at 2.97 Å [ScS₄At₂ octahedron, angles 83 to 100°]", "S": "4 Sc (2 at 2.55 and 2 at 2.58 Å)", "At": "2 Sc at 2.97 Å (83° apart)"}, "shortest_distances_of_other_pairs_Å": {"Sc–Sc": 3.77}, "lowest_mixture_of_other_formulas": [{"formula": "Sc2S3", "space_group": "Fddd", "share_of_atoms": 0.556, "formation_energy_eV_per_atom": -2.215, "structure_is_from": "the Materials Project"}, {"formula": "ScAt3", "space_group": "R-3", "share_of_atoms": 0.444, "formation_energy_eV_per_atom": -1.157, "structure_is_by_analogy": true}], "energy_above_that_mixture_meV_per_atom": -11}, "notes_on_the_results": {"notes": ["Through its 4 S, Sc shares edges with 4 Sc, and corners with 4 Sc (Sc–S–Sc 100 to 166°). That count leaves out At.", "The strongest bonds, judged by their lengths, form layers, and the shortest contact between those is At–At at 4.26 Å.", "The formation energy is relative to hcp Sc (ferromagnetic in r²SCAN+rVV10, unlike the real metal; the moments lower that metal by about 40 meV per Sc atom), orthorhombic S₈ and solid At₂ (a calculated form, as the solid has never been made).", "The relaxed crystal is itself among the listed phases, one built by analogy with a form of ScSI.", "No moments survive from a start with parallel spins.", "The band gap is indirect, from Γ to a point near k = (0.17, 0, 0.5). The least direct gap lies at Γ. Here k is in the reciprocal axes of the conventional cell."]}, "run_times": {"relaxation_and_ground_state": ["The learned potential PET-MAD, first guess at the structure, which DFT may not use (6 atoms): 11 s on 4 vCPUs (AMD EPYC).", "Our DFT code, r²SCAN+rVV10 single point, 2 runs (6 atoms): 15 s (36 k-points) and 36 s (48 k-points, spin-polarised) on 4 vCPUs (Intel Xeon).", "Our DFT code, r²SCAN+rVV10 relaxation (6 atoms, 48 k-points, 20 steps): 3.4 min on 4 vCPUs (Intel Xeon).", "Our DFT code, r²SCAN+rVV10 relaxation (6 atoms, 210 k-points, 7 steps): 34 s on 16 vCPUs (Intel Xeon).", "Our DFT code, r²SCAN+rVV10 single point with band energies, 2 runs (6 atoms, 60 k-points): 20 s (bands at 35 k-points) and 27 s (bands at 85 k-points) on 4 vCPUs (Intel Xeon).", "Our DFT code, r²SCAN+rVV10+SOC single point with band energies (6 atoms, 36 k-points, bands at 13 k-points): 1.9 min on 4 vCPUs (Intel Xeon).", "Our DFT code, r²SCAN+rVV10+SOC single point with band energies (6 atoms, 36 k-points, with a search for the band edges over many further k-points): 69 s on 16 vCPUs (AMD EPYC).", "Together these used 56 vCPU-minutes."]}}